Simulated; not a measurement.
{"formula": "SrPbZn2F8", "space_group": "I-4", "property": "orbital make-up of the electronic states", "method": {"name": "r²SCAN, with Löwdin's projections of the states", "program": "our DFT code", "known_error": "In our tests on 61 crystals, our DFT code and VASP agreed within 0.05 eV on a centre and 1 point on a share nine times in ten, but another choice of orbitals often changes a share by 10 to 60% of itself, and typically moves a centre by 0.1 eV, or by 0.3 for an early metal's d and 0.7 for a metal's p."}, "notes": ["Our DFT code projects the states on free atoms' orbitals, made orthogonal by Löwdin's method, and our own script averages over energy, so counts and shares are approximate.", "A shell's centre is the mean energy of the middle 80% of its filled states, over all its element's atoms, and its marks are the means around their 10% and 90% points. Its count includes its share of the bonds, so a formally empty shell has one too.", "What a shell has below the lowest energy that is counted, as in the 2s bands of N, O and F, is left out, so its count can be short.", "In our tests against measurement (in arXiv:1505.05245 and arXiv:2007.11150), r²SCAN put the d states of Zn and Cd 1.6 to 3.2 eV too high.", "Energies are from the valence-band top, and states are counted down to −12 eV, or −17 for Pb 6s and Zn 3d. A shell may have gaps between its marks, so its centre is a mean and needn't be a level. Weight in a distant band can pull a mark far out, and the centre too.", "The shares of the highest filled and the lowest empty state are means over any states that are degenerate with them. Those within 0.3 eV can differ, since a flatter band nearby can outweigh that state.", "The empty d shell of Sr is projected on for the shares, and not for the counts.", "The d shell of Sr is wide enough to take in part of the neighbours' states, so its weight in the filled states can be too high.", "These states are calculated without spin–orbit coupling, which would split Pb 6p.", "The remaining notes are on the crystal's structure and ground state.", "Without spin–orbit coupling, the gap in r²SCAN of a halide of Tl or Pb is typically about 10% too narrow.", "With spin–orbit coupling a gap in r²SCAN is usually too narrow, so it needn't be nearer the real one than the gap without."], "caution": "Some of these results are doubtful; see the notes after them.", "structure": {"cell": {"a": 5.476, "c": 11.723}, "sites": [["Sr", "2a", 0, 0, 0], ["Pb", "2c", 0, 0.5, 0.25], ["Zn", "2b", 0, 0, 0.5], ["Zn", "2d", 0, 0.5, 0.75], ["F", "8g", 0.1615, 0.2499, 0.8368], ["F", "8g", 0.1675, 0.7497, 0.4162]], "relaxed_in": "r²SCAN", "starting_structure": "a calculated one from the Alexandria database"}, "values": {"filled_shells": {"Pb 6s": {"electrons_per_atom": 1.9, "centre_eV": -4.01, "lower_mark_eV": -6.3, "upper_mark_eV": -0.1}, "Pb 6p": {"electrons_per_atom": 0.6, "centre_eV": -3.42, "lower_mark_eV": -4.8, "upper_mark_eV": -2.0}, "Zn 3d": {"electrons_per_atom": 9.9, "centre_eV": -3.41, "lower_mark_eV": -4.7, "upper_mark_eV": -1.4}, "F 2p": {"electrons_per_atom": 5.7, "centre_eV": -2.69, "lower_mark_eV": -4.6, "upper_mark_eV": -1.3}}, "shares_within_0.3_eV_of_the_valence_band_top_percent": {"F 2p": 60, "Pb 6s": 32, "Zn 3d": 6, "Sr 4d": 1, "the rest": 2}, "shares_within_0.3_eV_of_the_conduction_band_bottom_percent": {"Pb 6p": 35, "F 2p": 11, "Sr 4d": 3, "Pb 6s": 1, "the rest": 50}, "shares_of_the_highest_filled_state_percent": {"F 2p": 60, "Pb 6s": 28, "Zn 3d": 10, "the rest": 2}, "shares_of_the_lowest_empty_state_percent": {"Pb 6p": 36, "F 2p": 8, "Sr 4d": 5, "the rest": 51}}, "ground_state": {"method": "r²SCAN", "program": "our DFT code", "energy_above_hull_meV_per_atom": 23, "magnetic_order": "none"}, "notes_on_the_results": {"notes": ["The rest of the states lies in shells that aren't named, such as most elements' outer s, or in no orbital, as between the atoms. At the conduction-band bottom it is so large that the named shells are a poor description. Most metals' empty p shells aren't projected on, so their neighbours' counts and shares take in part of that weight."]}, "run_times": {"this_property": ["Our DFT code, r²SCAN single point with density of states, 2 runs (12 atoms, 5×5×5 k-mesh, 11×11×11 k-mesh for the density of states): 15 to 38 s each on 16 vCPUs.", "Of these, the runs added for the analysis of the shells (methods run: r²SCAN) used 4.0 vCPU-minutes.", "Of these, the runs added for the analysis of the band edges (methods run: r²SCAN) used 10 vCPU-minutes.", "A calculation may also rest on runs that weren't added for it."]}}